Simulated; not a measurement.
{"material": "amorphous Ge₄₂S₂₄Te₂₂Se₁₂", "family": "infrared chalcogenide glasses", "design": {"base": "Ge", "second": "S", "second_percent": 24, "third": "Se", "third_percent": 12, "fourth": "Te", "fourth_percent": 22}, "nominal_atomic_percent": {"Ge": 42.0, "S": 24.0, "Se": 12.0, "Te": 22.0}, "method": "One cell of this glass, which learned potentials quenched from the melt and DFT then relaxed. One cell's values scatter about the glass's. The melts were cooled under a load, which was chosen to bring six trial glasses near their measured densities. So fast a quench leaves more disorder than a real glass has, and the composition may really crystallise or unmix. VASP then calculated the cells in r²SCAN+rVV10 at one k-point, without spin. A cell counts as relaxed if no force is over 0.15 eV/Å. A learned potential proposes how the ions follow a strain or a field, and directions in which it slides are pinned. That can leave one cell's modulus a fifth too high. The moduli are Voigt's averages, an upper bound. Neighbours are counted within 0.4 Å of the sum of their covalent radii but not across four-membered rings, and their means are over the atoms. The mean bond length averages each kind of bond's median. The formation energy is from the elements' crystals and molecules, whose runs had their own cutoff and k-meshes, with no correction. The electrons' responses are plain r²SCAN's. The spectrum is of independent electrons on a finer mesh, with the empty bands raised by HSE06's shift. Tauc's line is fitted where α is 100,000 to 400,000 per cm. The index is at 1550 nm, from that spectrum alone. The index leaves out the defects' absorption, below the Tauc gap or under 0.25 eV in r²SCAN. A nearly gapless cell's index can be a fifth from the others'.", "check_against_measurements": {"summary": "Against measurements on chalcogenide films and glasses, this method's mean error, and its root-mean-square error in a change, were: density 3% low and 4% (32 cases, and 1 with no value); Young's modulus 14% low and 20% (32 cases); index 7% high and 11% (18 cases); dielectric constant κ 4% high and 24% (8 cases, and 2 with no value); Tauc gap 22% low and 29% (27 cases). Over amorphous materials of all sorts, they were 1% high and 2% for 50 bond lengths, and 1% high and 13% for 53 coordination numbers. Between like materials the Tauc gap did no better than predicting no change. There were too few cases to judge dielectric constant κ. No formation energy or thermal conductivity was compared.", "properties": {"density": {"bar": "met", "least_change_taken_as_resolved": "10%"}, "Young's modulus": {"bar": "missed, with an error in a change of 20%, against a bar of 13% and 44% for predicting no change", "least_change_taken_as_resolved": "22%"}, "refractive index": {"bar": "missed, with an error in a change of 11%, against a bar of 3.5% and 22% for predicting no change", "least_change_taken_as_resolved": "13%"}, "mean bond length": {"bar": "missed, with an error in a change of 2.7% among films, against a bar of 2% and 22% for predicting no change", "least_change_taken_as_resolved": "4%"}, "mean coordination number": {"bar": "missed, with an error in a change of 13% (15% among films), against a bar of 10% and 69% for predicting no change", "least_change_taken_as_resolved": "17%"}}, "failed": {"Tauc gap, between like materials": "an error in a change of 29%, against a bar of 9% and 24% for predicting no change"}}, "atoms_in_the_cell": {"Ge": 42, "S": 24, "Se": 12, "Te": 22}, "density_g_per_cm3": 4.439, "youngs_modulus_gpa": 25.776, "mean_coordination": 2.84, "mean_bond_length_angstrom": 2.479, "formation_energy_ev_per_atom": -0.108, "refractive_index": 3.287, "tauc_gap_ev": 0.808, "bulk_modulus_gpa": 19.953, "shear_modulus_gpa": 10.032, "hse06_gap_between_levels_at_gamma_ev": 1.11, "failures": ["It gave no response to a field. The electrons didn't reach self-consistency."], "structure_from_the_learned_potential": {"cubic_cell_side_angstrom": 14.103, "positions_angstrom": {"Ge": [[8.889, 11.869, 10.569], [8.58, 4.959, 12.407], [0.595, 6.509, 7.349], [4.627, 9.402, 3.369], [11.6, 7.644, 4.098], [7.927, 1.465, 12.296], [6.142, 7.058, 0.41], [6.272, 4.011, 5.963], [1.703, 10.651, 6.549], [9.594, 4.988, 8.701], [9.539, 3.627, 5.306], [1.043, 12.094, 8.485], [8.207, 3.537, 1.226], [13.885, 7.055, 11.364], [4.092, 7.457, 11.025], [8.377, 13.74, 1.583], [2.373, 2.511, 4.745], [7.53, 11.328, 4.708], [13.145, 4.781, 12.247], [12.686, 8.205, 0.823], [7.033, 6.645, 3.336], [12.106, 9.364, 6.292], [3.229, 4.788, 4.152], [8.113, 7.03, 11.064], [11.753, 13.062, 8.506], [12.804, 2.578, 3.983], [5.032, 0.222, 0.063], [2.225, 11.107, 4.143], [2.626, 3.505, 7.928], [2.063, 0.358, 13.544], [10.1, 10.449, 1.108], [2.954, 8.691, 0.038], [4.85, 11.393, 8.252], [1.55, 2.898, 11.188], [5.814, 10.4, 12.149], [14.023, 5.461, 2.733], [9.604, 8.167, 9.257], [0.665, 14.042, 2.646], [12.036, 10.596, 8.616], [9.055, 1.472, 9.999], [8.719, 12.234, 8.032], [11.043, 11.693, 3.59]], "S": [[0.145, 0.444, 0.546], [10.578, 8.582, 0.054], [6.328, 13.981, 12.384], [7.734, 2.334, 5.224], [5.975, 8.249, 4.697], [7.147, 8.355, 12.708], [12.871, 0.325, 3.748], [13.146, 8.955, 2.828], [0.89, 11.839, 2.52], [2.451, 8.956, 3.515], [11.719, 11.959, 1.472], [13.959, 10.733, 9.811], [3.614, 9.588, 11.995], [13.182, 5.976, 4.711], [10.712, 3.265, 3.419], [10.526, 10.137, 10.354], [10.112, 13.832, 7.182], [12.74, 5.976, 0.968], [2.61, 0.745, 3.383], [3.613, 1.938, 13.971], [9.649, 9.93, 3.266], [9.421, 5.306, 0.312], [14.008, 3.272, 2.265], [0.381, 8.816, 6.408]], "Se": [[6.729, 3.486, 13.06], [1.131, 0.508, 11.383], [1.091, 3.891, 13.26], [5.46, 4.576, 3.343], [2.211, 5.96, 2.365], [3.433, 12.583, 14.075], [12.602, 11.56, 5.328], [6.238, 0.598, 2.059], [13.854, 14.023, 7.932], [4.518, 11.74, 3.815], [5.4, 9.36, 1.108], [3.782, 9.641, 7.068]], "Te": [[4.25, 1.919, 6.442], [10.983, 13.759, 10.937], [1.747, 7.616, 9.69], [9.272, 13.588, 4.082], [3.268, 5.923, 6.558], [3.897, 3.469, 10.283], [0.045, 9.158, 12.992], [8.194, 11.708, 14.081], [10.379, 3.598, 11.044], [7.132, 3.67, 8.834], [12.074, 7.076, 9.37], [13.804, 3.88, 9.714], [6.5, 9.865, 9.58], [0.202, 2.955, 6.13], [8.629, 6.053, 5.598], [11.076, 3.246, 7.333], [9.045, 10.063, 6.574], [6.211, 6.303, 9.355], [3.246, 12.952, 9.611], [6.479, 13.009, 6.859], [9.768, 1.402, 0.216], [3.758, 6.159, 13.316]]}}, "structure_relaxed_by_dft": {"cubic_cell_side_angstrom": 14.151, "positions_angstrom": {"Ge": [[9.048, 12.056, 10.697], [8.452, 5.062, 12.477], [0.671, 6.593, 7.205], [4.698, 9.411, 3.396], [11.799, 7.697, 4.136], [7.966, 1.482, 12.317], [6.122, 7.118, 0.285], [6.291, 4.124, 5.914], [1.848, 10.705, 6.643], [9.507, 5.124, 8.578], [9.581, 3.7, 5.239], [1.152, 12.106, 8.564], [8.125, 3.521, 1.202], [13.628, 6.64, 11.324], [4.024, 7.76, 10.846], [8.418, 13.771, 1.604], [2.343, 2.66, 4.649], [7.536, 11.519, 4.831], [13.061, 4.348, 12.428], [12.694, 8.117, 0.767], [7.104, 6.72, 3.235], [12.187, 9.422, 6.414], [3.229, 4.919, 3.958], [8.007, 7.123, 11.11], [11.922, 13.171, 8.579], [12.902, 2.636, 4.124], [5.083, 0.226, 0.098], [2.318, 11.156, 4.237], [2.704, 3.614, 7.877], [2.093, 0.276, 13.7], [10.108, 10.418, 1.2], [2.77, 8.708, 14.081], [4.966, 11.534, 8.302], [1.524, 2.715, 11.204], [5.573, 10.597, 12.28], [14.12, 5.5, 2.666], [9.556, 8.322, 9.364], [0.679, 14.064, 2.756], [12.171, 10.681, 8.715], [9.062, 1.553, 9.974], [8.833, 12.384, 8.123], [11.076, 11.723, 3.669]], "S": [[0.169, 0.402, 0.644], [10.581, 8.607, 0.033], [6.383, 14.017, 12.46], [7.749, 2.455, 5.084], [6.095, 8.268, 4.679], [7.02, 8.539, 12.686], [12.957, 0.357, 3.875], [13.282, 8.95, 2.7], [0.928, 11.854, 2.634], [2.527, 8.978, 3.668], [11.693, 11.983, 1.516], [14.134, 10.719, 9.881], [3.368, 9.787, 11.977], [13.411, 6.035, 4.69], [10.835, 3.311, 3.414], [10.634, 10.251, 10.429], [10.296, 13.898, 7.211], [12.648, 5.881, 1.02], [2.606, 0.699, 3.541], [3.621, 1.909, 14.038], [9.749, 9.908, 3.382], [9.382, 5.287, 0.325], [0.076, 3.272, 2.423], [0.436, 8.934, 6.447]], "Se": [[6.69, 3.452, 13.068], [1.132, 0.331, 11.544], [1.197, 3.85, 13.227], [5.461, 4.691, 3.165], [2.211, 6.045, 2.124], [3.511, 12.596, 0.126], [12.666, 11.602, 5.372], [6.31, 0.66, 2.075], [14.052, 14.048, 7.959], [4.629, 11.757, 3.864], [5.289, 9.348, 1.102], [3.93, 9.694, 7.197]], "Te": [[4.288, 2.072, 6.363], [11.151, 13.997, 10.958], [1.707, 6.74, 9.808], [9.325, 13.674, 4.096], [3.29, 6.09, 6.425], [3.878, 3.06, 10.202], [14.137, 8.835, 12.879], [8.037, 11.6, 0.227], [10.233, 3.776, 11.003], [7.092, 3.636, 8.729], [11.93, 7.026, 9.252], [13.559, 3.331, 9.911], [6.605, 10.188, 9.783], [0.299, 3.077, 6.298], [8.733, 6.144, 5.503], [11.044, 3.309, 7.324], [9.042, 10.187, 6.682], [6.097, 6.229, 9.45], [3.328, 13.065, 9.638], [6.586, 13.227, 6.947], [9.775, 1.394, 0.205], [3.8, 6.297, 13.096]]}}, "run_times": ["melt and quench on a learned NEP in LAMMPS, and an anneal on PET-MAD-S 1.6, 6 runs (100 atoms): 1,252 to 1,413 s each on 4 vCPUs (AMD EPYC).", "r²SCAN+rVV10 relaxation in VASP, 6 runs (100 atoms): 732 to 1,081 s each on 16 vCPUs (AMD EPYC).", "r²SCAN response to a field in VASP, 3 runs (100 atoms): 1,809 to 3,783 s each on 16 vCPUs (AMD EPYC).", "r²SCAN+rVV10 force constants in VASP, 3 runs (100 atoms): 443 to 677 s each on 16 vCPUs (AMD EPYC).", "r²SCAN+rVV10 elastic constants in VASP, 6 runs (100 atoms): 892 to 2,483 s each on 16 vCPUs (AMD EPYC).", "HSE06 levels in VASP, 4 runs (100 atoms): 186 to 199 s each on 16 vCPUs (AMD EPYC).", "r²SCAN optical spectrum in VASP, 4 runs (100 atoms): 393 to 647 s each on 16 vCPUs (AMD EPYC).", "r²SCAN response to a field in VASP, with no result: 9,086 s on 16 vCPUs (AMD EPYC)."]}